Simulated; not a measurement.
{"formula": "Cu4Au5In", "space_group": "P4/mmm", "property": "Mössbauer parameters", "of": {"nucleus": "197Au"}, "method": {"name": "r²SCAN", "program": "dft", "known_error": "Those of linear gold(I) were 11 to 38% too small, and those of square-planar gold(III) up to 1.9 mm/s off, most of all where the measured one is near zero."}, "notes": ["Spin–orbit coupling is left out, which can move the gradients at and beside Au and In. In our tests it moved some heavy elements' by next to nothing, and Bi's in Bi₂Se₃ by over half."], "caution": "Some of these results are doubtful; see the notes after them.", "structure": {"cell": {"a": 3.189, "c": 15.275}, "sites": [["Cu", "2g", 0, 0, 0.0939], ["Cu", "2g", 0, 0, 0.2806], ["Au", "1c", 0.5, 0.5, 0], ["Au", "2h", 0.5, 0.5, 0.1871], ["Au", "2h", 0.5, 0.5, 0.3765], ["In", "1b", 0, 0, 0.5]], "relaxed_in": "r²SCAN", "starting_structure": "a calculated one from the Alexandria database"}, "values": {"sites": {"Au1": {"isomer_shift_mm_per_s": null, "quadrupole_splitting_mm_per_s": -0.76, "Vzz_1e21_V_per_m2": -7.16, "asymmetry": 0, "Vzz_axis": "along c (towards a neighbouring Au)"}, "Au2": {"isomer_shift_mm_per_s": null, "quadrupole_splitting_mm_per_s": -0.66, "Vzz_1e21_V_per_m2": -6.23, "asymmetry": 0, "Vzz_axis": "along c (towards a neighbouring Au)"}, "Au3": {"isomer_shift_mm_per_s": null, "quadrupole_splitting_mm_per_s": -0.14, "Vzz_1e21_V_per_m2": -1.32, "asymmetry": 0, "Vzz_axis": "along c (towards a neighbouring Au)"}}}, "ground_state": {"method": "r²SCAN", "program": "dft", "energy_above_hull_meV_per_atom": 35, "magnetic_order": "none"}, "notes_on_the_results": {"notes": ["The parameters are for atoms at rest. Velocities are for the γ ray of 77.3 keV. The splitting has the sign of eQVzz, for the ground level's tabulated quadrupole moment Q of +547 mb (Stone, IAEA, INDC(NDS)-0833, 2021). A site's number counts its element's sites in the structure's order.", "At Au1 the isomer shift comes out as +1.56 mm/s.", "At Au2 the isomer shift comes out as +1.49 mm/s.", "At Au3 the isomer shift comes out as +1.83 mm/s.", "At Au3, a coarser mesh of k-points changes the quadrupole splitting by 0.02 mm/s.", "By Löwdin's projections in the DFT code, Au1's d orbitals hold 9.77 electrons, and dxy + dx²−y² − (dxz + dyz)/2 − dz² is +0.02, with z along the axis of Vzz; Au2's d orbitals hold 9.77 electrons, and dxy + dx²−y² − (dxz + dyz)/2 − dz² is +0.02, with z along the axis of Vzz; Au3's d orbitals hold 9.72 electrons, and dxy + dx²−y² − (dxz + dyz)/2 − dz² is +0.02, with z along the axis of Vzz. These counts move charge from anions to cations, so they compare only between sites with like neighbours, and to about 0.03 electron. A positive imbalance makes Vzz more positive, but uneven p orbitals, which aren't counted, often outweigh it.", "The isomer shift is against a source in Pt, from the density at the nucleus by a straight line that is fitted to the measured shifts of 12 sites. It misses those by nearly a fifth of their range, so the shift isn't given as a value."]}, "run_times": {"this_property": ["r²SCAN single point with electric field gradients (10 atoms, 2,592 k-points): 2.0 min on 4 vCPUs (Intel Xeon).", "r²SCAN single point with electric field gradients on a coarser k-mesh as a check (10 atoms, 1,176 k-points): 38 s on 4 vCPUs (Intel Xeon).", "r²SCAN single point (10 atoms, 576 k-points): 35 s on 4 vCPUs (AMD EPYC).", "Together these used 13 vCPU-minutes."]}}